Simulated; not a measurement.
{"formula": "SrIn2As2O7", "space_group": "R32", "property": "second-order optical susceptibility", "method": {"name": "r²SCAN perturbation theory to third order, for the electrons at low frequency with the ions held", "program": "The DFT code, with our own scripts for the figures over directions", "known_error": "In our tests on 17 crystals with gaps over 1.5 eV in r²SCAN, a main entry was typically 15% from the one measured with infrared light and at worst 3 times it, in NaNO₂, and small entries were far rougher."}, "notes": ["The response has local fields but no excitons, and keeps r²SCAN's own gap, which is about 3.4 eV on its k-mesh, though a mesh can miss the band edges.", "d is half of χ⁽²⁾, in Voigt's notation with x along a and z along c. Symmetry, and Kleinman's at low frequency, gives the entries that aren't listed, and all change sign in the inverted crystal.", "A powder's d is Kurtz and Perry's root mean square over orientations, which ignores phase matching. The largest d is a size, without its sign.", "Miller's ratio is the powder's d over the cube of the mean linear susceptibility.", "The remaining notes are on the crystal's structure and ground state.", "The gap in r²SCAN is typically 20 to 30% too narrow, by our tests."], "caution": "Some of these results are doubtful; see the notes after them.", "structure": {"cell": {"a": 5.479, "c": 26.031}, "sites": [["Sr", "3a", 0, 0, 0], ["In", "6c", 0, 0, 0.4248], ["As", "6c", 0, 0, 0.2395], ["O", "3b", 0, 0, 0.5], ["O", "18f", 0.0412, 0.3936, 0.94]], "relaxed_in": "r²SCAN", "starting_structure": "a guess, made by putting other elements into a known structure and scaling its cell"}, "values": {"powder_d_pm_per_V": 1.9, "largest_d_with_pump_and_harmonic_polarised_alike_pm_per_V": 2.75, "light_polarised_for_that_d": "along a", "d_pm_per_V": {"d11": 2.75}, "refractive_indices_for_light_polarised": {"across c": 1.798, "along c": 1.7}, "miller_ratio_pm_per_V": 0.199}, "ground_state": {"method": "r²SCAN", "program": "dft", "energy_above_hull_meV_per_atom": 146, "magnetic_order": "none"}, "notes_on_the_results": {"notes": ["A vibration at Γ is imaginary, at 59i cm⁻¹, so in r²SCAN the crystal would distort, unless zero-point motion or heat holds it. The values are for the structure as it stands."]}, "run_times": {"this_property": ["r²SCAN DFPT Raman tensors and χ⁽²⁾ with their ground state (12 atoms, 3×3×3 k-mesh, 4×4×4 k-mesh for the density and further k-points of its own for the field's response): 31 s on 16 vCPUs (AMD EPYC)."]}}